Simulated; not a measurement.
{"title": "On CdF₂(111), one Cd atom takes 1 I in exchange for the surface's halide", "sort": "ligand exchange", "process": "A model of a step in thermal atomic layer etching. Materials and reagents are varied systematically, so this pair needn't be a known or workable etch.", "surface": "CdF₂(111). The reacting atom is one of the top Cd atoms, chosen for its low coordination. It starts with 7 F as neighbours, of which no F is terminal.", "notation": "Each energy is that of its equation's right side less the left, so it's negative where energy is released. What isn't in square brackets is a gas.", "series": [{"series": "On fluorides and fluorinated surfaces, a metal atom takes 1 I in exchange for the surface's halide", "what_changes": "the surface", "here": "CdF₂(111)"}, {"series": "On the (111) face of a fluorite difluoride, a metal atom takes 1 I in exchange for the surface's halide", "what_changes": "the compound", "here": "CdF₂"}, {"series": "On CdF₂(111), one Cd atom takes 1 of an anionic ligand in exchange for the surface's halide", "what_changes": "the ligand", "here": "I"}, {"series": "On CdF₂(111), one Cd atom takes one I after another", "what_changes": "their number", "here": 1}], "method": {"slab": "The slab was cut from the crystal, at r²SCAN+rVV10's lattice, as a stoichiometric and nonpolar one whose ending the learned potential PET-MAD chose. Both its sides were relaxed in r²SCAN+rVV10 before its lowest atoms were held. For this record DFT relaxed all but the 24 held atoms of the slab's 108 (Cd₃₆F₇₂), in a periodic cell of 13.14 by 13.14 Å at 60° (1.50 nm²) that is 27.5 Å high.", "dft": "Plane-wave PAW DFT in our DFT code, with a cutoff of 570 eV (around which the plane waves fade out), the Γ point alone, Gaussian smearing of 0.02 eV and a dipole correction. Each gas is one molecule in a box, at the same cutoff. Structures were converged on r²SCAN+rVV10's own forces, to 0.03 eV/Å unless a doubt says otherwise, by our optimiser, in which a learned potential only chooses the next point. Each energy is then a single point with a search for lower electronic states, magnetic ones included. The values in HSE06-D3(BJ), rev-vdW-DF2, RPBE and ωB97M-V are such single points on r²SCAN+rVV10's structures, and not those methods' own minima or saddles. RPBE has no dispersion term, so can put a state that dispersion binds, as it does a large adsorbed molecule, far too high.", "search": "Each changed surface was searched with the potential PET-MAD-S 1.6, learned from r²SCAN without spin, with D3(BJ) added, in 144 to 480 relaxations from random starts, short hot dynamics, ligands placed anew and hops of anions. Only forms in which every ligand is whole and bonded to the reacting atom, and no other metal atom has moved by over 1.6 Å, were counted. Those counts include a deeper search, from new starts and with more moves of anions, for the surface without its Cd atom and 2 F. The vacancy was also searched without the limit on moves, which gained 0.1 eV at most. Molecules' shapes and spins were searched with the learned potential OrbMol-v2. DFT relaxed the lowest one or few of each, and its own lowest is given. A lower form may exist.", "crystal": "The bulk crystal is CdF₂ in the space group Fm-3m, relaxed in r²SCAN+rVV10, with a 7×7×7 mesh of k-points."}, "known_errors": ["This sort missed our check against the temperatures at which chlorosilanes and TiCl₄ begin to etch fluoride powders, which tests only an order. Over 17 cases, the energy of an atom's whole removal from one flat face in r²SCAN+rVV10 put 28 of 38 like pairs (74%) in the measured order, where the mark was 75% and chance gives 50%. Those cases rest on seven slabs, and no other ligand or sort of surface was tested.", "A search with twice the effort and another seed led DFT to a form of one of the changed surfaces over 0.1 eV lower in 11 of 46 repeated cases (by up to 1.33 eV). Those repeats were made without any deeper search. On halides, slabs with 1.5 to 2.1 times the atoms changed 12 cases' energies by 0.076 eV on average (2.1% of their mean size), and by at most 0.22. VASP, on the same structures and where it found the same total moments, changed 26 cases' energies by 0.035 eV on average (1.3% of their mean size), and by at most 0.18. A finer k-mesh changed 24 cases' energies by 0.007 eV on average (0.2% of their mean size), and by at most 0.08.", "With two or more ligands on the atom, one search alone can miss a far lower form. ", "Molecules and crystals passed our check of the changes between like cases, against measured or tabulated enthalpies, which include the vibrations that these energies lack. r²SCAN+rVV10's mean errors, with their shares of the enthalpies' mean size, were 0.17 eV (5%) for 19 sublimations of halides, 0.10 eV (9%) for 13 gaseous dimers and adducts, 0.31 eV (33%) for 9 gas reactions that each exchange two to four F for Cl (half of it from InF₃ alone) and 0.33 eV (35%) for 4 reactions that form gaseous acetylacetonates. In the first two groups its values mostly lie above the enthalpies. On r²SCAN+rVV10's structures the four shares were 4, 8, 50 and 52% in HSE06-D3(BJ); 11, 10, 39 and 46% in rev-vdW-DF2; 43, 42, 41 and 53% in RPBE; 4, 5, 35 and 24% in ωB97M-V.", "Energies are electronic ones, extrapolated to no smearing, with no zero-point, thermal or entropy terms and no spin–orbit coupling. They hold for this slab and coverage, and the slab's size wasn't varied for this case.", "These are differences between minima. No barrier was calculated, nor any decomposition of the ligands, and each gas is the one written molecule, though some would condense or form larger ones."], "values": [{"quantity": "energy to take up the last ligand from its acid", "definition": "[the starting surface] + HI → [the surface with 1 I on its Cd atom and 1 F fewer] + HF", "eV": {"r²SCAN+rVV10": -1.22, "HSE06-D3(BJ)": -1.48, "rev-vdW-DF2": -1.18, "RPBE": -0.85, "ωB97M-V": -1.19}, "agreement": "The 4 methods with dispersion agree on the sign, and span 0.30 eV, or 25% of r²SCAN+rVV10's value. RPBE, without dispersion, has the same sign as r²SCAN+rVV10."}, {"quantity": "energy for the atom to leave with its ligands", "definition": "[the surface with 1 I on its Cd atom and 1 F fewer] → [the surface without its Cd atom and 2 F] + CdFI", "eV": {"r²SCAN+rVV10": 4.72, "HSE06-D3(BJ)": 4.29, "rev-vdW-DF2": 3.76, "RPBE": 2.07, "ωB97M-V": 4.59}, "agreement": "The 4 methods with dispersion agree on the sign, and span 0.96 eV, or 20% of r²SCAN+rVV10's value. RPBE, without dispersion, has the same sign as r²SCAN+rVV10."}, {"quantity": "energy for the atom to leave as its plain halide", "definition": "[the starting surface] → [the surface without its Cd atom and 2 F] + CdF₂", "eV": {"r²SCAN+rVV10": 4.79, "HSE06-D3(BJ)": 4.23, "rev-vdW-DF2": 3.79, "RPBE": 2.42, "ωB97M-V": 4.73}, "agreement": "The 4 methods with dispersion agree on the sign, and span 1.00 eV, or 21% of r²SCAN+rVV10's value. RPBE, without dispersion, has the same sign as r²SCAN+rVV10."}, {"quantity": "energy of the whole removal from this site", "definition": "[the starting surface] + HI → [the surface without its Cd atom and 2 F] + CdFI + HF", "eV": {"r²SCAN+rVV10": 3.5, "HSE06-D3(BJ)": 2.81, "rev-vdW-DF2": 2.58, "RPBE": 1.22, "ωB97M-V": 3.4}, "agreement": "The 4 methods with dispersion agree on the sign, and span 0.92 eV, or 26% of r²SCAN+rVV10's value. RPBE, without dispersion, has the same sign as r²SCAN+rVV10."}, {"quantity": "energy of the whole removal from the bulk crystal", "definition": "[one Cd atom's share of the bulk crystal] + HI → CdFI + HF", "eV": {"r²SCAN+rVV10": 2.03, "HSE06-D3(BJ)": 1.54, "rev-vdW-DF2": 1.32, "RPBE": 0.31, "ωB97M-V": 1.89}, "agreement": "The 4 methods with dispersion agree on the sign, and span 0.71 eV, or 35% of r²SCAN+rVV10's value. RPBE, without dispersion, has the same sign as r²SCAN+rVV10."}, {"quantity": "energy to take up the last ligand from another reagent", "definition": "[the starting surface] + SiI₄ → [the surface with 1 I on its Cd atom and 1 F fewer] + SiFI₃", "eV": {"r²SCAN+rVV10": -1.79, "HSE06-D3(BJ)": -1.85, "rev-vdW-DF2": -1.68, "RPBE": -1.33, "ωB97M-V": -1.77}, "agreement": "The 4 methods with dispersion agree on the sign, and span 0.17 eV, or 9% of r²SCAN+rVV10's value. RPBE, without dispersion, has the same sign as r²SCAN+rVV10."}, {"quantity": "energy of the whole removal from this site by that reagent", "definition": "[the starting surface] + SiI₄ → [the surface without its Cd atom and 2 F] + CdFI + SiFI₃", "eV": {"r²SCAN+rVV10": 2.93, "HSE06-D3(BJ)": 2.44, "rev-vdW-DF2": 2.08, "RPBE": 0.74, "ωB97M-V": 2.83}, "agreement": "The 4 methods with dispersion agree on the sign, and span 0.85 eV, or 29% of r²SCAN+rVV10's value. RPBE, without dispersion, has the same sign as r²SCAN+rVV10."}], "states": {"about": "All of these are r²SCAN+rVV10's, unless a key names another method. An atom's number is its place in the cell, and a bonded neighbour is any atom within about 1.3 times the sum of the covalent radii. A slab's gap and edges are those of the whole thin slab at its k-points, surface states and underside included, so they aren't the material's own. Where a molecule has no bound empty level, its LUMO is a state of its box. The dipole is the whole cell's, and is positive where its positive end is on top. Numbers differ from state to state. Positions are those of the reacting atom, its ligands and their bonded neighbours, or of the atoms around a vacancy, with the vacuum along +z.", "each": [{"state": "the starting surface", "formula": "Cd₃₆F₇₂", "bonded_neighbours_Å": {"Cd30": "F82 2.32, F85 2.32, F83 2.33, F94 2.33, F49 2.33, F80 2.33, F92 2.33"}, "bonds_that_tie_it_to_the_surface_Å": {"Cd30": [2.32, 2.32, 2.33, 2.33, 2.33, 2.33, 2.33]}, "bader_charges_e": {"Cd30": 1.53}, "gap_eV": {"r²SCAN+rVV10": 3.99, "HSE06-D3(BJ)": 5.39}, "band_edges_from_the_vacuum_eV": {"r²SCAN+rVV10": {"highest_filled": -8.62, "lowest_empty": -4.63}, "HSE06-D3(BJ)": {"highest_filled": -9.58, "lowest_empty": -4.19}}, "dipole_e_Å": 0.01, "positions_Å": "Cd30 3.29 5.69 13.00; F49 1.09 5.69 12.21; F80 3.29 5.69 10.67; F82 4.38 3.79 12.22; F83 4.38 7.59 12.22; F85 2.19 7.59 13.78; F92 2.18 3.79 13.78; F94 5.47 5.69 13.78"}, {"state": "the surface with 1 I on its Cd atom and 1 F fewer", "formula": "Cd₃₆IF₇₁", "bonded_neighbours_Å": {"Cd30": "F83 2.27, F93 2.32, F85 2.32, F80 2.33, F82 2.35, F49 2.36, I108 2.95"}, "bonds_that_tie_it_to_the_surface_Å": {"Cd30": [2.27, 2.32, 2.32, 2.33, 2.35, 2.36]}, "ligands'_bonds_to_metal_atoms_Å": ["I: I108–Cd23 2.94, I108–Cd30 2.95, I108–Cd33 2.95"], "rise_from_its_starting_place_Å": 0.03, "bader_charges_e": {"Cd30": 1.42, "I108": -0.39}, "gap_eV": {"r²SCAN+rVV10": 3.06, "HSE06-D3(BJ)": 3.94}, "band_edges_from_the_vacuum_eV": {"r²SCAN+rVV10": {"highest_filled": -7.68, "lowest_empty": -4.61}, "HSE06-D3(BJ)": {"highest_filled": -8.12, "lowest_empty": -4.18}}, "dipole_e_Å": 0.0, "positions_Å": "Cd23 -0.10 3.79 13.02; Cd30 3.34 5.78 13.03; Cd33 3.33 1.81 13.02; F49 1.12 5.65 12.25; F80 3.30 5.71 10.69; F82 4.33 3.80 12.25; F83 4.40 7.62 12.22; F85 2.18 7.65 13.77; F93 5.53 5.72 13.77; I108 2.19 3.80 14.87"}, {"state": "HI", "formula": "HI", "bonded_neighbours_Å": {"H1": "I2 1.61"}, "bader_charges_e": {"H1": -0.06, "I2": 0.06}}, {"state": "HF", "formula": "HF", "bonded_neighbours_Å": {"H1": "F2 0.92"}, "bader_charges_e": {"H1": 0.72, "F2": -0.72}}, {"state": "the surface without its Cd atom and 2 F", "formula": "Cd₃₅F₇₀", "other_starts_relaxed_by_dft_lie_higher_by_eV": [0.18, 0.27], "bonded_neighbours_Å": {"F79": "Cd29 2.22, Cd6 2.25, Cd28 2.25", "F82": "Cd30 2.22, Cd7 2.22, Cd29 2.38", "F48": "Cd24 2.19, Cd23 2.25, Cd6 2.33", "F81": "Cd34 2.19, Cd32 2.25, Cd28 2.33", "F90": "Cd32 2.18, Cd23 2.18", "Cd23": "F90 2.18, F48 2.25, F88 2.33, F73 2.34, F49 2.37, F78 2.39", "Cd32": "F90 2.18, F81 2.25, F93 2.33, F83 2.34, F80 2.37, F78 2.39", "Cd7": "F82 2.22, F44 2.24, F71 2.24, F86 2.27, F45 2.28, F91 2.31"}, "gap_eV": {"r²SCAN+rVV10": 3.49, "HSE06-D3(BJ)": 4.94}, "dipole_e_Å": 0.08, "positions_Å": "Cd7 3.45 9.62 12.95; Cd23 0.04 3.79 13.03; Cd32 3.27 1.93 13.03; F48 0.89 5.75 12.31; F79 3.29 5.69 10.60; F81 4.53 3.65 12.31; F82 4.47 7.74 12.34; F90 1.91 3.31 14.03"}, {"state": "CdFI", "formula": "CdIF", "bonded_neighbours_Å": {"Cd1": "F2 1.94, I3 2.55"}, "bader_charges_e": {"Cd1": 1.03, "F2": -0.69, "I3": -0.34}, "homo_lumo_gap_eV": {"r²SCAN+rVV10": 4.3, "HSE06-D3(BJ)": 4.98}, "positions_Å": "Cd1 8.25 7.89 7.85; F2 9.79 7.20 6.91; I3 6.22 8.81 9.09"}, {"state": "CdF₂", "formula": "CdF₂", "bonded_neighbours_Å": {"Cd1": "F3 1.92, F2 1.92"}, "bader_charges_e": {"Cd1": 1.34, "F3": -0.67}}, {"state": "SiI₄", "formula": "SiI₄", "bonded_neighbours_Å": {"Si1": "I5 2.44, I3 2.44, I2 2.44, I4 2.44"}, "bader_charges_e": {"Si1": 2.04, "I5": -0.51}}, {"state": "SiFI₃", "formula": "SiI₃F", "bonded_neighbours_Å": {"Si1": "F2 1.58, I5 2.42, I3 2.42, I4 2.42"}, "bader_charges_e": {"Si1": 2.5, "F2": -0.87, "I5": -0.54}}]}, "run_times": ["r²SCAN+rVV10 relaxation in our DFT code, with the learned potential PET-MAD choosing the steps, 8 runs (105 to 108 atoms): 30 to 103 s each on 16 vCPUs (AMD EPYC, Intel Xeon).", "r²SCAN+rVV10 single point in our DFT code, with a search for lower electronic states, 8 runs (105 to 108 atoms): 50 to 192 s each on 16 vCPUs (AMD EPYC, Intel Xeon).", "search for low forms with the learned potential PET-MAD and D3(BJ), 5 runs (105 to 108 atoms): 1,552 to 3,679 s each on 16 vCPUs (AMD EPYC, Intel Xeon).", "search for low forms with the learned potential PET-MAD and D3(BJ) (108 atoms): 2,340 s on 32 vCPUs (AMD EPYC).", "rev-vdW-DF2 single point in our DFT code, with a search for lower electronic states, 4 runs (105 to 108 atoms): 38 to 52 s each on 16 vCPUs (AMD EPYC).", "RPBE single point in our DFT code, with a search for lower electronic states, 4 runs (105 to 108 atoms): 29 to 106 s each on 16 vCPUs (AMD EPYC, Intel Xeon).", "HSE06-D3(BJ) single point in our DFT code, with a search for lower electronic states, 3 runs (105 to 108 atoms): 15 to 16 s each on one H200.", "ωB97M-V single point in our DFT code, with a search for lower electronic states, 3 runs (105 to 108 atoms): 32 to 40 s each on one H200.", "HSE06-D3(BJ) single point in our DFT code, with a search for lower electronic states (108 atoms): 17 s on one H100.", "ωB97M-V single point in our DFT code, with a search for lower electronic states (108 atoms): 39 s on one H100.", "search for a molecule's low forms with the learned potential OrbMol-v2, 6 runs (2 to 5 atoms): 9 to 17 s each on 8 vCPUs (AMD EPYC, Intel Xeon).", "r²SCAN+rVV10 relaxation of a molecule in our DFT code, with the learned potential OrbMol-v2 choosing the steps, 6 runs (2 to 5 atoms): 12 to 20 s each on 16 vCPUs (AMD EPYC).", "r²SCAN+rVV10 single point of a molecule in our DFT code, with a search for lower electronic states, 6 runs (2 to 5 atoms): 32 to 67 s each on 8 vCPUs (AMD EPYC, Intel Xeon).", "rev-vdW-DF2 single point of a molecule in our DFT code, with a search for lower electronic states, 6 runs (2 to 5 atoms): 18 to 47 s each on 8 vCPUs (AMD EPYC, Intel Xeon).", "RPBE single point of a molecule in our DFT code, with a search for lower electronic states, 6 runs (2 to 5 atoms): 9 to 31 s each on 8 vCPUs (AMD EPYC, Intel Xeon).", "HSE06-D3(BJ) single point of a molecule in our DFT code, with a search for lower electronic states, 4 runs (2 to 3 atoms): 19 to 72 s each on 8 vCPUs (AMD EPYC, Intel Xeon).", "ωB97M-V single point of a molecule in our DFT code, with a search for lower electronic states, 4 runs (2 to 3 atoms): 61 to 128 s each on 8 vCPUs (AMD EPYC, Intel Xeon).", "HSE06-D3(BJ) single point of a molecule in our DFT code, with a search for lower electronic states, 2 runs (5 atoms): 11 to 17 s each on one H200.", "ωB97M-V single point of a molecule in our DFT code, with a search for lower electronic states, 2 runs (5 atoms): 18 to 20 s each on one H200.", "r²SCAN+rVV10 single point of the bulk crystal in our DFT code, with a search for lower electronic states (3 atoms): 3 s on 16 vCPUs (AMD EPYC).", "rev-vdW-DF2 single point of the bulk crystal in our DFT code, with a search for lower electronic states (3 atoms): 5 s on 16 vCPUs (AMD EPYC).", "RPBE single point of the bulk crystal in our DFT code, with a search for lower electronic states (3 atoms): 4 s on 16 vCPUs (AMD EPYC).", "HSE06-D3(BJ) single point of the bulk crystal in our DFT code, with a search for lower electronic states (3 atoms): 40 s on 16 vCPUs (AMD EPYC).", "ωB97M-V single point of the bulk crystal in our DFT code, with a search for lower electronic states (3 atoms): 17 s on one H200."]}